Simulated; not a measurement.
{"formula": "BiSb3Se6", "space_group": "P2_1/m", "property": "point defect", "of": {"defect": "Sn on Sb's site", "site": ["Sb", "2e", 0.9426, 0.25, 0.1678]}, "method": {"name": "r²SCAN+rVV10 supercell at one k-point, searched from several starting structures in PBEsol, corrected for its size, and set against HSE06's band edges", "program": "VASP 6.6.1, with our DFT code for the band edges and the permittivity, and pydefect 0.10.1 for the correction"}, "notes": ["Only the nearest neighbours are listed, so longer bonds may be left out.", "The remaining notes are on the crystal's structure and ground state.", "The ground state's band edges weren't searched for again with spin–orbit coupling, so its gap with that may be too wide. The ground state's two gaps alone don't show whether spin–orbit coupling has inverted the bands.", "Without spin–orbit coupling, the gap in r²SCAN+rVV10 of a compound of Pb, Bi or Po can be far wider than the real one, as it is in PbTe and Bi₂Te₃.", "With spin–orbit coupling a gap in r²SCAN+rVV10 is usually too narrow, unless the bands are inverted, so it needn't be nearer the real one than the gap without."], "caution": "Some of these results are doubtful; see the notes after them.", "structure": {"cell": {"a": 11.912, "b": 4.034, "c": 12.282, "beta": 105.68}, "sites": [["Bi", "2e", 0.1757, 0.25, 0.4963], ["Sb", "2e", 0.3521, 0.25, 0.9323], ["Sb", "2e", 0.5865, 0.25, 0.6448], ["Sb", "2e", 0.9426, 0.25, 0.1678], ["Se", "2e", 0.1313, 0.25, 0.9836], ["Se", "2e", 0.2521, 0.25, 0.2946], ["Se", "2e", 0.5859, 0.25, 0.9066], ["Se", "2e", 0.6128, 0.25, 0.4397], ["Se", "2e", 0.7589, 0.25, 0.2428], ["Se", "2e", 0.975, 0.25, 0.6204]], "relaxed_in": "r²SCAN+rVV10", "starting_structure": "a calculated one from the Alexandria database"}, "values": {"host_band_gap_eV": 0.83, "stable_charges": [0, -1], "transition_levels": [{"charges": "0/-1", "above_valence_band_eV": 0.0, "below_conduction_band_eV": 0.83, "kind": "shallow acceptor"}], "formation_energy_with_fermi_level_at_valence_band_top_eV": {"0": 0.47, "-1": 0.47}, "formation_energy_with_fermi_level_in_mid_gap_eV": 0.05, "growth_for_these_energies": {"favours_the_defect": "most", "chemical_potentials_from_elements_at_0_K_eV": {"Sn": -0.58, "Sb": -0.16}, "in_equilibrium_with": ["the phases into which the crystal would decompose, in its place", "solid Sb₂Se₃ from the Materials Project", "solid SnSe₂ from the Materials Project", "solid SnSe from the Materials Project"]}}, "ground_state": {"method": "r²SCAN+rVV10", "program": "our DFT code", "energy_above_hull_meV_per_atom": 23, "magnetic_order": "none"}, "notes_on_the_results": {"notes": ["Charges from +1 to −1 were calculated, in a supercell of 60 atoms whose images lie 11.9 Å apart. There, at one mean-value k-point, away from Γ, VASP relaxed ten defect structures with PBEsol, and then, with r²SCAN+rVV10, the best at each charge that the defect held. A relaxation stops, often at its first step in the second functional, once it is predicted to gain under 4 meV more in the first or 8 meV in the second, and that gain is counted. One that runs out of steps may have up to 50 meV left. The size correction (after Kumagai and Oba) uses a static permittivity of 31 to 135 by axis. Of three sites it is on the one that is lowest at a charge of −1, by 0.06 and 0.20 eV in PBEsol. Its other charges were started only there, and on another site its levels may differ.", "Aligned by the mean electrostatic potential, HSE06's valence-band top lies 0.16 eV below r²SCAN+rVV10's, and its conduction-band bottom 0.12 eV above r²SCAN+rVV10's, whose gap is 0.55 eV with the supercell's settings. These values leave out spin–orbit coupling, which narrows the ground state's gap by 0.24 eV. Unless it is said below, a deep level stays put while those edges move, so its depth changes by that edge's shift.", "The level (0/−1) is shallow: no deeper state of its hole was found by a search that began in PBEsol, and a hydrogen-like model with a calculated band mass of 0.58 free-electron masses binds it by under 0.01 eV.", "At a charge of −1, it has 5 Se at 2.77 to 3.25 Å, where Sb had 5 Se at 2.59 to 3.23 Å.", "These energies put the crystal 23 meV per atom above its competing phases of other formulas, which is within the functional's error, so it is taken as level with them, which narrows the chemical potentials' range or fixes them.", "With the Fermi level at the valence-band top, the formation energy is 0.78 eV at a charge of +1. By these runs that charge is never stable, and in a larger cell the defect may not keep it.", "With the Fermi level less than 0.36 eV below the conduction-band bottom its energy is below zero, so it would form until it had pushed the Fermi level back."], "on_the_method": {"known_error": "Twenty donors' levels were 0.15 eV from measured ones on average, but the seven deeper than 0.1 eV were 0.4 off and the worst 1.4; formation energies were 0.5 eV off for Schottky and Frenkel pairs, nearly all in halides, and a like calculation of neutral oxygen vacancies was 0.8 eV off."}}, "run_times": {"this_property": ["Our DFT code, r²SCAN single point, 2 runs (20 atoms): 9 s (18 k-points) and 41 s (72 k-points) on 4 vCPUs.", "Our DFT code, r²SCAN single point with band energies, 2 runs (20 atoms, 48 k-points): 61 s (bands at 26 k-points) and 90 s (bands at 101 k-points) on 4 vCPUs (Intel Xeon 6975P-C).", "Our DFT code, r²SCAN single point with band energies (20 atoms, 48 k-points, bands at 53 k-points): 3 s on one H100 GPU.", "Our DFT code, HSE06 single point with band energies (20 atoms, 36 k-points, bands at 7 k-points): 2.4 h on 32 vCPUs (Intel Xeon).", "Our DFT code, r²SCAN single point with band energies (20 atoms, 36 k-points, bands at 4 k-points): 65 s on 4 vCPUs (Intel Xeon).", "Our DFT code, r²SCAN DFPT Γ-point phonons, permittivity and Born charges with their ground state (20 atoms, 48 k-points, 144-point k-mesh for the density and further k-points of its own for the field's response): 6.9 min on 16 vCPUs (AMD EPYC).", "Our DFT code, r²SCAN DFPT Γ-point phonons with their ground state (20 atoms, 180 k-points): 5.4 min on 16 vCPUs (AMD EPYC).", "pydefect, finite-size charge corrections, 10 runs: 1 to 5 s each on 4 vCPUs, summing to 27 s.", "Its runs, timed or not, include those on the perfect crystal, and any on an element, but not those behind its hull of competing phases."]}}